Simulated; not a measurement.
{"formula": "IrSbSe", "space_group": "P2_13", "property": "Seebeck coefficient against doping and temperature", "of": {"carriers": "holes"}, "method": {"name": "Boltzmann equation at a constant relaxation time, on r²SCAN's bands with spin–orbit coupling", "program": "The DFT code and BoltzTraP2 26.3.1", "known_error": "In our only tests with gaps over 1 eV in r²SCAN, on three oxides and TiCoSb, whose gaps reach 2.2 eV, it fell short of all 14 measured coefficients, typically by a third."}, "notes": ["BoltzTraP2 interpolated the bands from 270 k-points that symmetry leaves distinct, and misses further points near the edges by about 3 meV.", "Each mass is that of one parabolic band with as many holes and the same conductivity or Seebeck coefficient.", "While one sign of carrier conducts, the coefficient depends on how the relaxation time changes with energy, and not on its length. The second set of values has scattering in proportion to the density of states, which in doped crystals missed measurements by more, nearly always falling short, and sometimes had the wrong sign.", "The highest power factor is sought among the dopings of 10¹⁷ to 10²¹ per cm³ that give the coefficient the carriers' own sign, and leave the Fermi level within 0.5 eV of the gap.", "Doping only moves the Fermi level in the static crystal's bands, which is crude at 10²¹ per cm³. Phonon drag and polarons are left out, and whether the crystal can be so doped or so heated isn't calculated.", "The remaining notes are on the crystal's structure and ground state.", "The gap in r²SCAN is typically 20 to 30% too narrow, by our tests."], "structure": {"cell": {"a": 6.229}, "sites": [["Ir", "4a", 0.254, 0.254, 0.254], ["Sb", "4a", 0.626, 0.626, 0.626], ["Se", "4a", 0.8703, 0.8703, 0.8703]], "relaxed_in": "r²SCAN", "starting_structure": "a calculated one from the Materials Project"}, "values": {"net_doping_per_cm3": [1e+18, 1e+19, 1e+20, 1e+21], "seebeck_coefficient_microvolt_per_K": {"300 K": [548, 351, 169, 57], "600 K": [653, 456, 263, 106], "900 K": [709, 521, 326, 149]}, "seebeck_coefficient_with_scattering_by_density_of_states_microvolt_per_K": {"300 K": [485, 290, 113, -19], "600 K": [578, 380, 187, 20], "900 K": [636, 441, 245, 63]}, "conductivity_over_relaxation_time_1e18_per_ohm_m_s": {"300 K": [0.058, 0.58, 5.5, 36], "600 K": [0.044, 0.43, 4.1, 29], "900 K": [0.03, 0.3, 2.9, 22]}, "undoped_seebeck_coefficient_microvolt_per_K": {"900 K": 167}, "undoped_seebeck_coefficient_with_scattering_by_density_of_states_microvolt_per_K": {"900 K": 527}, "undoped_conductivity_over_relaxation_time_1e18_per_ohm_m_s": {"900 K": 0.0043}, "undoped_carriers_of_each_sign_per_cm3": {"900 K": 8.7e+16}, "fermi_level_below_the_valence_band_top_eV": {"300 K": [-0.1, -0.04, 0.03, 0.17], "600 K": [-0.27, -0.15, -0.02, 0.14], "900 K": [-0.47, -0.29, -0.11, 0.09]}, "conductivity_mass_in_electron_masses": {"300 K": [0.48, 0.48, 0.51, 0.78], "600 K": [0.65, 0.65, 0.68, 0.98], "900 K": [0.94, 0.94, 0.97, 1.3]}, "seebeck_mass_in_electron_masses": {"300 K": [1.5, 1.5, 1.6, 1.9], "600 K": [1.7, 1.7, 1.8, 1.9], "900 K": [1.9, 1.9, 1.9, 2.0]}, "highest_power_factor_over_relaxation_time_1e10_W_per_m_K2_s": {"300 K": 16, "600 K": 38, "900 K": 51}, "doping_at_that_power_factor_per_cm3": {"300 K": 2e+20, "600 K": 4e+20, "900 K": 7e+20}, "seebeck_coefficient_at_that_power_factor_microvolt_per_K": {"300 K": 136, "600 K": 159, "900 K": 176}, "gap_of_these_bands_eV": 1.4}, "ground_state": {"method": "r²SCAN", "program": "dft", "energy_above_hull_meV_per_atom": 0, "magnetic_order": "none"}, "notes_on_the_results": {"notes": ["The bands have a gap of 1.40 eV, against a gap of 1.48 eV without spin–orbit coupling.", "Within 0.3 eV of their top, the valence bands have maxima at a point near k = (0.38, 0.35, 0) (12 valleys, in one spin–orbit branch) and at a point near k = (0.37, 0.35, 0) (12 valleys, in one spin–orbit branch, 0.17 eV lower). Here k is in the reciprocal axes of the conventional cell. Valleys with a barrier of under 15 meV between them count as one. Where the coupling parts the spins, a valley that is named for a point may lie beside it.", "The undoped values hang on the gap, and the coefficient above all on the assumption that electrons and holes have the same relaxation time. At 900 K they hold only for a perfect crystal, since a real one's defects can outnumber so few carriers. At 300 and 600 K the gap is too wide for the sums to give them."]}, "run_times": {"this_property": ["r²SCAN+SOC single point with band energies, 3 runs (12 atoms, 54 k-points): from 23 s (bands at 22 k-points) to 2.4 min (bands at 152 k-points) on 16 vCPUs (Intel Xeon), summing to 5.1 min.", "r²SCAN+SOC single point with band energies (12 atoms, 54 k-points, bands at 2 k-points): 48 s on 4 vCPUs (Intel Xeon).", "BoltzTraP2, band interpolation and Boltzmann transport (12 atoms, 22 bands, 270 irreducible k-points): 13 s on 4 vCPUs (AMD EPYC).", "BoltzTraP2, band interpolation and search for valleys (12 atoms, 22 bands, 270 irreducible k-points): 9 s on 4 vCPUs (AMD EPYC).", "Together these used 86 vCPU-minutes."]}}